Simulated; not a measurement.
{"formula": "K4LiPu3O8", "space_group": "C2/m", "property": "relaxed structure and formation energy", "method": {"name": "r²SCAN+U (U = 1 eV on Pu)", "program": "dft", "known_error": "On 18 oxides and halides of Np and Pu in our tests, each left out of the fit of its elements' energies, it missed measured formation enthalpies by 0.04 eV per atom on average, but, partly against estimated enthalpies, it put some halides 0.05 to 0.27 too low."}, "notes": ["A learned potential took the relaxation's first steps, and DFT finished it. No distortion of lower symmetry was looked for, except any that an order of spins or orbitals brings, so the crystal may be unstable against one.", "The values with spin–orbit coupling rest on a further run, with no atom moved and the spins started along c. All the others leave it out.", "The hull is built from a list of measured and predicted phases of these elements, in the same method. Most of those were relaxed by a learned potential and then loosely by DFT, which in a few left the potential's cell as it was.", "The energies of the metals with a U, and of O₂, F₂ and Cl₂, each have a shift that is fitted to measured formation enthalpies.", "The density takes Pu's mass number as 244.", "The states at the Fermi level are averaged over about 0.1 eV.", "A label such as K1 counts that element's sites, in the structure's order.", "The formation energy is relative to bcc K, bcc Li, Pu's fitted energy and O₂'s fitted energy.", "Our list of phases has no other structure of this formula, so none was compared.", "The moments on plutonium are the spins alone, without the orbital moment, which opposes the spin and is usually as large or larger. The real moments on plutonium, and their order, may be quite different, or they may vanish.", "Plutonium has no stable isotope, so this crystal is radioactive.", "The formation energy isn't corrected for spin–orbit coupling.", "r²SCAN+U can choose the wrong magnetic order, or give one to a crystal that really has none.", "With a U, an order of the f orbitals can distort a crystal far more than it really does."], "caution": "Some of these results are doubtful; see the notes after them.", "values": {"formation_energy_eV_per_atom": -2.639, "energy_above_hull_meV_per_atom": 48, "band_gap_eV": 0.0, "states_at_fermi_level_per_eV_per_atom": 0.21, "unenhanced_sommerfeld_coefficient_mJ_per_K2_per_mol_of_atoms": 0.5, "density_g_per_cm3": 6.47, "volume_Å3_per_atom": 16.41, "magnetic_order": "ferrimagnetic", "kind_of_order_is_decided_in_this_method": false, "net_moment_μB_per_formula_unit": 5.0, "band_gap_with_spin_orbit_eV": 0.0, "states_at_fermi_level_with_spin_orbit_per_eV_per_atom": 0.22, "dimensions_of_bonding": 3, "is_polar": false, "nearest_neighbours_Å": {"Pu–O": 2.23, "Li–O": 2.45, "K–O": 2.69}, "neighbours": {"K1": "6 O (2 at 2.79 and 4 at 2.88 Å) [KO₆ octahedron, angles 78 to 102°]", "K2": "6 O (4 at 2.69 and 2 at 2.70 Å)", "K3": "6 O (2 at 2.76, 2 at 2.82 and 2 at 2.85 Å) [KO₆ octahedron, angles 76 to 104°]", "Li": "6 O (2 at 2.45 and 4 at 2.46 Å) [LiO₆ octahedron, angles 79 to 101°]", "Pu1": "6 O (4 at 2.23 and 2 at 2.33 Å) [PuO₆ octahedron, angles 82 to 98°]", "Pu2": "6 O (2 at 2.27, 2 at 2.31 and 2 at 2.36 Å) [PuO₆ octahedron, angles 80 to 100°]", "O1 and O3": "2 Pu at 2.23 to 2.31 Å, 1 Li at 2.45 to 2.46 Å and 3 K at 2.69 to 2.88 Å", "O2": "3 Pu (1 at 2.33 and 2 at 2.36 Å) and 3 K (2 at 2.76 and 1 at 2.79 Å)"}, "shortest_distances_of_other_pairs_Å": {"K–K": 3.5, "Li–Pu": 3.5, "Pu–Pu": 3.5, "K–Li": 3.69, "K–Pu": 3.69}, "lowest_mixture_of_other_formulas": [{"formula": "K2PuO3", "space_group": "C2/c", "share_of_atoms": 0.609, "formation_energy_eV_per_atom": -2.594, "structure_is_by_analogy": true}, {"formula": "KPuO2", "space_group": "R-3m", "share_of_atoms": 0.188, "formation_energy_eV_per_atom": -2.793, "structure_is_from": "Alexandria"}, {"formula": "Pu5O9", "space_group": "P-1", "share_of_atoms": 0.109, "formation_energy_eV_per_atom": -3.58, "structure_is_by_analogy": true}, {"formula": "Li2O", "space_group": "Fm-3m", "share_of_atoms": 0.094, "formation_energy_eV_per_atom": -2.031, "structure_is_from": "the Materials Project"}], "energy_above_that_mixture_meV_per_atom": 48}, "structure": {"cell": {"a": 12.153, "b": 7.009, "c": 7.374, "beta": 123.27}, "sites": [["K", "2a", 0, 0, 0], ["K", "2b", 0, 0.5, 0], ["K", "4e", 0.25, 0.25, 0], ["Li", "2c", 0, 0, 0.5], ["Pu", "2d", 0, 0.5, 0.5], ["Pu", "4f", 0.25, 0.25, 0.5], ["O", "4i", 0.2399, 0, 0.6872], ["O", "4i", 0.2705, 0, 0.3063], ["O", "8j", 0.0232, 0.2714, 0.3121]], "relaxed_in": "r²SCAN+U (U = 1 eV on Pu)", "before_relaxation": {"source": "a calculated one from the Alexandria database", "space_group": "R-3m", "cell": {"a": 6.998, "c": 18.651}, "sites": [["K", "3a", 0, 0, 0], ["K", "9e", 0.5, 0, 0], ["Li", "3b", 0, 0, 0.5], ["Pu", "9d", 0.5, 0, 0.5], ["O", "6c", 0, 0, 0.2314], ["O", "18h", 0.1553, 0.8447, 0.1056]]}}, "notes_on_the_results": {"notes": ["The crystal's structure is within 0.1 Å of space group R-3m.", "The crystal's relaxation began in space group R-3m with 16 atoms in the primitive cell, and didn't keep that symmetry.", "Through its 6 O, Li shares edges with 6 Pu. Through its 6 O, each Pu shares edges with 2 Li and 4 Pu. That count leaves out K.", "The magnetic order is undecided, since the lowest states are too close to rank with confidence.", "Against the structure on which the magnetic orders were first compared, the lowest one's relaxation shifts atoms by up to 0.05 Å.", "Occupations of the f shells' natural orbitals, out of 1 for each spin, with U = 1 eV on Pu: Pu2, majority 0.99 × 3, 0.98, 0.57, 0.13, 0.12 and minority 0.09, 0.08, 0.06, 0.04, 0.03, 0.02, 0.00; Pu1, majority 0.99 × 4, 0.18, 0.17, 0.08 and minority 0.13 × 2, 0.09, 0.05, 0.04 × 2, 0.01. These 5f orbitals are found without spin–orbit coupling, which would mix them, so the real states are combinations of them.", "The electrons with a U may settle in several states, and this is the lowest that a search found in this cell. The orbitals with a U have less symmetry than the starting structure, and the atoms were free to follow.", "Any gap is under 0.05 eV. Its Fermi level lies about 0.2 eV above a gap of about 0.8 eV, with 1 electron between them for every 16 atoms.", "The crystal comes out as a metal with its U, which suits insulators: a U favours moments, and an order of charges or orbitals that would open a gap can be missed."]}, "run_times": {"relaxation_and_ground_state": ["The learned potential PET-OMat, first guess at the structure, which DFT may not use (16 atoms): 7 s on 4 vCPUs (AMD EPYC).", "r²SCAN+U single point, 10 runs (16 atoms, spin-polarised): from 37 s (5×5×5 k-mesh, light settings) to 2.9 min (4×4×4 k-mesh, light settings) on 4 vCPUs (Intel Xeon), summing to 15 min.", "r²SCAN+U single point, 20 runs (spin-polarised): from 18 s (16 atoms, 72 k-points, light settings) to 7.7 min (16 atoms, 1,024 k-points) on 16 vCPUs (Intel Xeon), summing to 41 min.", "r²SCAN+U single point (32 atoms, 512 k-points, spin-polarised): 3.6 min on 32 vCPUs (Intel Xeon).", "r²SCAN+U search for the lowest filling of the orbitals, 3 runs (16 atoms, spin-polarised, light settings): from 55 s (2×2×2 k-mesh) to 98 s (16 k-points) on 4 vCPUs (Intel Xeon), summing to 4.2 min.", "r²SCAN+U relaxation, 13 runs (spin-polarised): from 84 s (16 atoms, 144 k-points, 2 steps) to 14 min (32 atoms, 32 k-points, 10 steps) on 16 vCPUs (Intel Xeon), summing to 79 min.", "r²SCAN+U single point with band energies, 2 runs (16 atoms, 1,024 k-points, spin-polarised): 2.8 min (bands at 55 k-points) and 3.3 min (bands at 242 k-points) on 16 vCPUs (AMD EPYC).", "r²SCAN+U single point with density of states (16 atoms, 4×4×4 k-mesh, 8×8×8 k-mesh for the density of states, spin-polarised): 79 s on 16 vCPUs (Intel Xeon).", "r²SCAN+U+SOC single point with density of states (16 atoms, 4×4×4 k-mesh, 8×8×8 k-mesh for the density of states): 14 min on 16 vCPUs (Intel Xeon).", "Together these used 41 vCPU-hours."]}}